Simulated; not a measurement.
{"material": "amorphous SiO₂/largely crystalline HfO₂ with an oxide layer of 50% Al and 50% Ba", "family": "dipole layers between amorphous silica and largely crystalline hafnia", "design": {"dopant": "Ba", "codopant": "Al", "share": 50}, "added_cations_1e14_per_cm2": {"Al": 3.63, "Ba": 3.63}, "method": "Learned potentials made this structure. NEP89 quenched the two films, and PET-MAD relaxed them, and then, with every mass set to 25 u, melted the middle of the stack at 5000 K, held it at 3200 K for 4.5 ps, cooled it to 1400 K in 9 ps and then to 100 K, and relaxed it. r²SCAN at 500 eV (PAW, Γ point, dipole correction) then relaxed it for up to 12 steps, towards 0.12 eV/Å. Atoms tagged 0 stayed where the potentials put them, and those tagged 2 moved as one body. The undoped stacks' and crystalline oxides' values were calculated beforehand in the DFT code, with the same PAW files. A threshold shift is the vacuum step of a blank, which is the same stack with a layer of HfO₂, less this stack's.", "check_against_measurements": "This method missed its check: for six elements, differences between mean shifts were 0.32 V off, where 0.25 was allowed and predicting no change gives 0.44. That supports a large change's direction, and not its size. The other quantities are unchecked. Measured with Al alone, in other stacks: +40 mV for each 10¹⁴/cm² (Suarez-Segovia et al., IEEE Electron Device Letters), and +0.12 V for 0.56 nm of its oxide (Zheng et al., IEEE Transactions on Electron Devices, 2022). No measured shift was compared for Ba.", "limits": "There is no silicon channel, gate metal or fixed charge, and the layer was put at the interface by hand. The potentials have no explicit long-range electrostatics. PET-MAD's energies favour large dipoles more than r²SCAN's do, so it probably exaggerates differences between layers. The slab's free faces can set its gap. The melt's height is fixed by an assumed volume for each oxide, which the added thickness mostly repeats.", "note": "This is one small glass. Its step scatters from glass to glass by 0.6 to 1.2 V, depending on the layer, so only the mean of many is a prediction. A state's shares are as the DFT code divides it among the atoms, and another division would give other shares.", "zero_of_the_shifts": "The blank only adds HfO₂ to HfO₂, which should shift nothing, yet its vacuum step lies 0.26 ± 0.05 V from that of the stack with no layer, for an unknown cause. So the zero of these shifts is unsure by about that much, and those from the blank were mostly more negative than the measured ones.", "threshold_shift_of_all_cells_V": {"mean": -0.695, "standard_error": 0.081, "cells": 128, "mean_from_the_stack_with_no_layer": -0.43}, "r2SCAN": {"vacuum_step_hafnia_less_silica_eV": -0.424, "slab_gap_eV": 3.898, "highest_filled_state_shares": {"Si": 0.01, "O": 0.93, "Hf": 0.01, "Al": 0.02, "Ba": 0.04}, "lowest_empty_state_shares": {"Si": 0.0, "O": 0.4, "Hf": 0.6, "Al": 0.0, "Ba": 0.0}, "threshold_shift_V": -1.442, "largest_force_left_eV_per_angstrom": 0.063, "dopants": {"Al": {"effective_coordination_number": 4.3, "oxygen_bond_angstrom": 1.809, "share_of_its_oxygens_on_Si": 0.29, "share_of_its_oxygens_on_Hf": 0.71}, "Ba": {"effective_coordination_number": 5.1, "oxygen_bond_angstrom": 2.683, "share_of_its_oxygens_on_Si": 0.67, "share_of_its_oxygens_on_Hf": 0.33}}, "Si_O_Si_bridges": 42, "oxygens_on_one_Si": 12, "O_O_bonds": 0}, "structure_from_the_learned_potentials": {"cell_angstrom": [10.5, 10.5, 29.0], "elements": "Si O O O O Si O Si O O O O O O O O Si O O O O Si Si O Si Si Si Si O O O O O O O O O Si O O O Si Si O O O Si O Si Si Si Si O O Si O O O O O O O Si Si O O Si Si O Si O O O O O O O Hf O O O O O O Hf Hf Hf Hf Hf Hf Hf O O Hf Hf Hf Hf Hf Hf Hf Hf Hf Hf O O O O O Hf O O O Hf O O Hf O O O O O O O O O O O O O Hf O O Hf O O O O O Hf O O O O O Al O Ba O Al Ba O Ba O O O O Al Al O Ba O O", "tags": "000001100110010111111111100010001000000110111110011101001001010011111110221112121112121112222121111112212212211121221112221222122211222211122112111111111111111111", "positions_angstrom": [[9.438, 1.567, 7.358], [3.667, 6.087, 7.517], [10.252, 8.343, 5.737], [7.912, 2.169, 7.511], [0.241, 3.894, 8.639], [9.828, 9.268, 11.95], [3.896, 4.006, 12.691], [0.986, 3.529, 7.266], [6.335, 0.138, 7.272], [6.978, 5.664, 11.4], [6.669, 0.451, 11.688], [3.45, 8.221, 9.04], [4.907, 9.695, 5.38], [0.839, 1.91, 11.052], [9.073, 8.654, 8.237], [0.876, 3.766, 12.891], [10.229, 4.86, 12.591], [2.074, 4.896, 15.422], [0.126, 5.242, 11.024], [4.379, 6.342, 16.003], [0.636, 9.198, 12.816], [6.213, 6.934, 10.705], [3.876, 2.461, 12.843], [10.32, 6.037, 13.663], [9.884, 4.833, 9.621], [6.342, 1.71, 7.627], [2.511, 9.424, 8.45], [1.383, 8.343, 5.941], [8.489, 9.536, 12.919], [2.467, 2.821, 7.388], [5.47, 8.047, 7.321], [5.261, 2.635, 6.811], [6.608, 3.062, 11.425], [9.355, 0.16, 6.577], [1.267, 4.969, 6.591], [10.402, 2.577, 6.502], [9.43, 6.233, 8.977], [3.481, 10.419, 5.792], [10.253, 1.352, 8.752], [1.749, 10.282, 9.604], [5.179, 6.383, 9.542], [2.72, 5.62, 6.271], [4.154, 2.099, 15.777], [8.541, 4.002, 9.979], [5.982, 1.704, 9.254], [5.461, 7.704, 11.846], [0.969, 2.163, 12.664], [7.583, 8.795, 5.992], [6.082, 9.27, 6.457], [5.968, 1.69, 10.884], [3.464, 4.99, 16.213], [8.884, 7.674, 9.512], [2.229, 6.995, 5.507], [9.786, 10.414, 10.794], [9.071, 9.065, 6.648], [2.196, 9.582, 5.222], [7.853, 1.615, 13.799], [1.453, 8.596, 7.547], [3.56, 4.339, 5.604], [7.3, 7.729, 9.806], [3.37, 10.364, 7.432], [9.586, 7.953, 10.956], [4.518, 7.212, 8.33], [3.714, 2.834, 6.291], [9.311, 1.282, 16.237], [8.725, 4.22, 12.574], [7.328, 0.233, 13.216], [7.678, 4.213, 11.331], [10.48, 1.486, 13.709], [0.442, 0.717, 10.044], [4.457, 1.674, 11.493], [3.457, 1.497, 5.361], [0.316, 9.699, 21.752], [3.82, 1.925, 21.96], [9.546, 3.838, 15.315], [2.464, 0.205, 18.984], [4.413, 3.694, 15.989], [7.319, 0.452, 23.34], [5.648, 3.308, 20.15], [7.315, 9.698, 21.753], [3.765, 7.859, 18.302], [2.006, 5.718, 19.9], [2.001, 3.186, 20.047], [5.567, 6.859, 23.771], [7.328, 4.587, 19.636], [3.818, 0.451, 23.339], [9.109, 2.087, 17.999], [7.188, 9.509, 19.567], [1.895, 7.08, 18.313], [2.067, 8.29, 22.236], [9.068, 3.043, 22.256], [9.066, 4.417, 23.725], [2.069, 1.602, 23.776], [0.111, 5.431, 15.674], [5.568, 8.289, 22.236], [0.407, 9.666, 19.663], [1.988, 1.993, 18.268], [5.819, 1.832, 18.568], [5.674, 7.409, 17.729], [3.79, 4.457, 19.578], [3.991, 9.507, 19.559], [7.317, 5.709, 23.35], [3.817, 5.71, 23.35], [5.612, 8.302, 20.162], [9.067, 6.858, 23.771], [5.566, 9.664, 23.703], [5.559, 9.542, 17.91], [2.065, 4.417, 23.725], [5.568, 3.041, 22.257], [0.343, 5.777, 17.808], [8.936, 5.798, 19.331], [3.925, 2.707, 18.483], [0.317, 5.708, 23.349], [3.071, 5.161, 17.798], [3.815, 4.449, 21.771], [0.318, 0.452, 23.339], [5.409, 0.48, 19.944], [4.527, 1.817, 14.209], [0.115, 8.273, 18.256], [0.316, 4.45, 21.769], [5.567, 4.417, 23.724], [7.318, 4.451, 21.77], [2.055, 8.467, 20.095], [0.318, 1.928, 21.96], [9.07, 9.662, 23.704], [2.066, 6.858, 23.769], [3.835, 9.398, 15.508], [3.818, 7.173, 21.954], [0.316, 7.172, 21.952], [9.068, 8.288, 22.236], [9.134, 6.761, 16.207], [9.096, 3.29, 20.076], [2.069, 3.041, 22.256], [9.068, 1.601, 23.778], [7.317, 7.172, 21.953], [7.319, 1.927, 21.961], [7.692, 0.762, 18.685], [7.329, 3.263, 18.086], [0.276, 4.591, 19.556], [5.57, 1.602, 23.778], [2.068, 9.664, 23.704], [1.831, 7.519, 16.306], [9.07, 8.983, 20.188], [3.813, 9.698, 21.751], [3.324, 7.697, 15.361], [3.052, 7.539, 13.684], [0.822, 9.86, 15.291], [5.652, 5.608, 18.95], [9.237, 7.051, 17.972], [3.954, 9.633, 12.737], [7.615, 7.87, 18.341], [2.887, 6.035, 11.906], [5.312, 1.206, 16.566], [0.076, 0.882, 18.756], [0.352, 3.253, 17.988], [6.289, 10.029, 14.246], [5.502, 9.806, 15.962], [9.209, 2.199, 14.735], [2.448, 1.651, 13.006], [7.508, 7.211, 14.105], [6.223, 8.119, 15.979], [2.653, 1.712, 16.332]]}, "structure_after_r2SCAN": {"cell_angstrom": [10.5, 10.5, 29.0], "elements": "Si O O O O Si O Si O O O O O O O O Si O O O O Si Si O Si Si Si Si O O O O O O O O O Si O O O Si Si O O O Si O Si Si Si Si O O Si O O O O O O O Si Si O O Si Si O Si O O O O O O O Hf O O O O O O Hf Hf Hf Hf Hf Hf Hf O O Hf Hf Hf Hf Hf Hf Hf Hf Hf Hf O O O O O Hf O O O Hf O O Hf O O O O O O O O O O O O O Hf O O Hf O O O O O Hf O O O O O Al O Ba O Al Ba O Ba O O O O Al Al O Ba O O", "tags": "000001100110010111111111100010001000000110111110011101001001010011111110221112121112121112222121111112212212211121221112221222122211222211122112111111111111111111", "positions_angstrom": [[9.438, 1.567, 7.358], [3.667, 6.087, 7.517], [10.252, 8.343, 5.737], [7.912, 2.169, 7.511], [0.241, 3.894, 8.639], [9.959, 9.235, 11.914], [4.124, 3.792, 12.719], [0.986, 3.529, 7.266], [6.335, 0.138, 7.272], [6.957, 5.524, 11.331], [6.775, 0.278, 11.636], [3.45, 8.221, 9.04], [4.907, 9.695, 5.38], [0.964, 1.928, 10.955], [9.073, 8.654, 8.237], [0.982, 3.698, 12.796], [10.311, 4.775, 12.524], [2.239, 4.456, 15.24], [0.165, 5.199, 10.971], [4.499, 5.947, 15.772], [0.82, 9.154, 12.695], [6.248, 6.848, 10.685], [4.007, 2.247, 12.79], [10.446, 5.941, 13.592], [9.875, 4.825, 9.599], [6.342, 1.71, 7.627], [2.511, 9.424, 8.45], [1.383, 8.343, 5.941], [8.638, 9.398, 12.907], [2.467, 2.821, 7.388], [5.47, 8.047, 7.321], [5.261, 2.635, 6.811], [6.722, 2.89, 11.444], [9.355, 0.16, 6.577], [1.267, 4.969, 6.591], [10.402, 2.577, 6.502], [9.43, 6.233, 8.977], [3.481, 10.419, 5.792], [10.253, 1.352, 8.752], [1.758, 10.272, 9.591], [5.21, 6.356, 9.5], [2.72, 5.62, 6.271], [4.306, 1.699, 15.642], [8.553, 3.955, 9.927], [6.024, 1.658, 9.246], [5.512, 7.585, 11.846], [1.074, 2.095, 12.576], [7.583, 8.795, 5.992], [6.082, 9.27, 6.457], [6.068, 1.536, 10.87], [3.63, 4.576, 16.017], [8.915, 7.672, 9.508], [2.229, 6.995, 5.507], [9.838, 10.439, 10.822], [9.071, 9.065, 6.648], [2.196, 9.582, 5.222], [7.895, 1.419, 13.778], [1.453, 8.596, 7.547], [3.56, 4.339, 5.604], [7.344, 7.688, 9.848], [3.37, 10.364, 7.432], [9.697, 7.953, 10.894], [4.518, 7.212, 8.33], [3.714, 2.834, 6.291], [9.502, 0.96, 16.051], [8.791, 4.174, 12.514], [7.412, 0.027, 13.177], [7.714, 4.102, 11.298], [10.54, 1.351, 13.513], [0.472, 0.72, 10.023], [4.541, 1.489, 11.413], [3.457, 1.497, 5.361], [0.494, 9.21, 21.547], [3.998, 1.436, 21.755], [9.726, 3.599, 15.167], [2.622, -0.279, 18.759], [4.599, 3.286, 15.845], [7.497, -0.036, 23.136], [5.832, 2.841, 19.95], [7.492, 9.21, 21.548], [3.924, 7.431, 18.083], [2.188, 5.256, 19.723], [2.177, 2.714, 19.858], [5.744, 6.371, 23.566], [7.496, 4.13, 19.441], [3.996, -0.038, 23.134], [9.277, 1.65, 17.856], [7.363, 9.06, 19.381], [2.074, 6.628, 18.15], [2.245, 7.801, 22.031], [9.245, 2.554, 22.051], [9.243, 3.928, 23.52], [2.246, 1.114, 23.571], [0.321, 5.178, 15.536], [5.745, 7.801, 22.031], [0.592, 9.208, 19.473], [2.146, 1.538, 18.104], [5.995, 1.376, 18.392], [5.832, 6.967, 17.549], [3.975, 4.002, 19.374], [4.163, 9.062, 19.37], [7.494, 5.22, 23.146], [3.994, 5.221, 23.145], [5.775, 7.834, 19.948], [9.244, 6.37, 23.566], [5.743, 9.175, 23.498], [5.713, 9.114, 17.739], [2.243, 3.928, 23.52], [5.746, 2.552, 22.052], [0.511, 5.338, 17.66], [9.097, 5.35, 19.165], [4.091, 2.258, 18.296], [0.494, 5.22, 23.144], [3.258, 4.742, 17.611], [3.993, 3.96, 21.566], [0.496, -0.036, 23.134], [5.587, 0.026, 19.772], [4.656, 1.438, 14.066], [0.292, 7.826, 18.087], [0.494, 3.962, 21.565], [5.744, 3.929, 23.52], [7.495, 3.962, 21.565], [2.235, 8.0, 19.9], [0.495, 1.439, 21.756], [9.248, 9.173, 23.499], [2.244, 6.37, 23.564], [3.938, 8.993, 15.38], [3.995, 6.684, 21.749], [0.494, 6.684, 21.748], [9.245, 7.799, 22.031], [9.29, 6.426, 16.085], [9.264, 2.821, 19.872], [2.247, 2.553, 22.051], [9.246, 1.113, 23.573], [7.494, 6.683, 21.748], [7.497, 1.438, 21.757], [7.859, 0.298, 18.474], [7.497, 2.809, 17.895], [0.455, 4.13, 19.375], [5.748, 1.113, 23.573], [2.246, 9.175, 23.5], [1.924, 7.04, 16.114], [9.248, 8.519, 19.988], [3.99, 9.209, 21.546], [3.416, 7.299, 15.179], [3.073, 7.245, 13.51], [0.984, 9.603, 15.201], [5.827, 5.141, 18.741], [9.388, 6.636, 17.839], [3.941, 9.415, 12.667], [7.767, 7.431, 18.163], [3.017, 5.709, 11.778], [5.437, 0.778, 16.418], [0.25, 0.411, 18.543], [0.532, 2.803, 17.824], [6.397, 9.734, 14.156], [5.615, 9.395, 15.823], [9.319, 1.977, 14.625], [2.53, 1.551, 12.936], [7.71, 6.945, 13.969], [6.348, 7.718, 15.808], [2.796, 1.3, 16.154]]}, "run_times": ["melt and quench of 2 cells with the learned potential PET-MAD, 64 runs (162 atoms): 2,515 to 5,271 s each on 4 vCPUs (AMD EPYC, Intel Xeon).", "r²SCAN relaxation, 128 runs (162 atoms): 84 to 915 s each on 16 vCPUs (AMD EPYC, Intel Xeon).", "HSE06 single point, 4 runs (162 atoms): 379 to 1,149 s each on 16 vCPUs (AMD EPYC, Intel Xeon)."]}